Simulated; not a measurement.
{"formula": "Bi2(SO4)(TeO3)2", "space_group": "C2/c", "property": "surface energy and band edges", "of": {"face": "(1 0 0)", "termination": "O, with O at 0.08 Å and Bi at 0.29 Å beneath it as cut"}, "method": {"name": "r²SCAN on a slab, with HSE06 for the band edges that are marked so", "program": "dft", "known_error": "In our tests on ten faces, ionisation energies were on average 0.4 eV off in HSE06 and 0.8 in r²SCAN, and up to 1.1 and 1.7 too low (MgO), and seven faces' affinities 0.3 and 0.4 eV off on average, and up to 0.9 and 1.2; the surface energy is untested."}, "notes": ["The band edges are the crystal's own, and leave out the face's states in the gap.", "The cut breaks 13.0 Bi–O (2.23 to 2.59 Å) bonds per nm², for the two new faces together.", "The slab is bare and stoichiometric. A learned potential (PET-OMat) chose its cut and starting positions, from which r²SCAN relaxed it, with its middle held. A reconstruction may have been missed.", "The remaining notes are on the crystal's structure and ground state.", "With spin–orbit coupling a gap in r²SCAN is usually too narrow, so it needn't be nearer the real one than the gap without."], "caution": "Some of these results are doubtful; see the notes after them.", "values": {"surface_energy_J_per_m2": 0.49, "ionisation_energy_eV": 7.14, "electron_affinity_eV": 3.09, "ionisation_energy_hse06_eV": 7.77, "electron_affinity_hse06_eV": 2.83, "gap_at_face_eV": 3.64, "empty_surface_states_below_conduction_bottom_eV": 0.42, "tensile_surface_stress_averaged_over_directions_N_per_m": -0.2, "outer_atoms_move_out_from_slab_middle_A": {"O": 0.09}}, "structure": {"cell": {"a": 15.829, "b": 7.563, "c": 8.117, "beta": 112.79}, "sites": [["Bi", "8f", 0.1814, 0.1479, 0.1436], ["Te", "8f", 0.1139, 0.4263, 0.4647], ["S", "4e", 0, 0.8979, 0.25], ["O", "8f", 0.0128, 0.214, 0.9083], ["O", "8f", 0.0833, 0.0093, 0.2988], ["O", "8f", 0.1244, 0.3703, 0.2461], ["O", "8f", 0.1957, 0.2665, 0.6218], ["O", "8f", 0.2013, 0.3879, 0.0056]], "relaxed_in": "r²SCAN", "starting_structure": "a calculated one from the Materials Cloud three-dimensional crystals database, as copied in the data set Massive Atomic Diversity", "slab": {"atoms": 90, "thickness_A": 21.9, "surface_cell": {"a": 7.56, "b": 8.12, "gamma": 90.0}}}, "ground_state": {"method": "r²SCAN", "program": "dft", "energy_above_hull_meV_per_atom": 0, "magnetic_order": "none"}, "notes_on_the_results": {"notes": ["Relaxing moves O atoms by up to 1.9 Å, so the values are of a face that has rearranged, and may no longer end as it was cut.", "The values leave out spin–orbit coupling, which takes the crystal's gap from 4.05 to 3.67 eV, and can move both band edges.", "The remaining notes are on the crystal's structure and ground state.", "Without spin–orbit coupling, a wide gap in r²SCAN of an oxide of Bi is typically within about 10% of the measured edge of absorption."]}, "run_times": {"this_property": ["The learned potential PET-OMat, first guess at the structure, which DFT may not use (30 atoms): 9 s on 4 vCPUs (AMD EPYC).", "The learned potential PET-OMat, screening and relaxations of candidate slabs, 3 runs (at most 128 atoms): from 6.2 min (1 face) to 21 min (14 faces) on 16 vCPUs (AMD EPYC), summing to 34 min.", "r²SCAN relaxation in a fixed cell, 5 runs (cell with vacuum): from 37 s (60 atoms, 4 k-points, 9 steps) to 1.8 min (150 atoms, 4 k-points, 7 steps) on 16 vCPUs (AMD EPYC), summing to 5.6 min.", "r²SCAN single point, 7 runs (cell with vacuum): from 17 s (60 atoms, 4 k-points) to 84 s (150 atoms, 6 k-points) on 16 vCPUs (AMD EPYC), summing to 3.7 min.", "r²SCAN single point, 3 runs (30 atoms, 36 k-points): 15 to 22 s each on 4 vCPUs (AMD EPYC), summing to 58 s.", "r²SCAN single point with band energies, 2 runs (cell with vacuum): 58 s (90 atoms, 9 k-points, bands at 16 k-points) and 3.5 min (150 atoms, 6 k-points, bands at 17 k-points) on 16 vCPUs (AMD EPYC).", "r²SCAN single point with band energies (30 atoms, 16 k-points, bands at 1 k-point): 9 s on 4 vCPUs (AMD EPYC).", "HSE06 single point with band energies (30 atoms, 16 k-points, bands at 2 k-points): 44 s on 16 vCPUs (AMD EPYC).", "HSE06 single point, 2 runs (cell with vacuum): 70 s (60 atoms, 4 k-points) and 1.8 min (90 atoms, 2 k-points) on 16 vCPUs (AMD EPYC).", "Together these used 14 vCPU-hours.", "These runs were for 3 cuts of its faces together."]}}